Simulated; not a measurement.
{"step": "a step that breaks As101–H243 and F244–H245 and forms As101–As104 and H243–H245, which the search gave in place of As–H + HF → As–F + H₂", "site": "a dangling bond on As, backed by two Ga", "place": "0.7 Å into the GaAs from interface 1, the upper As-terminated (001) face of GaAs under Al₂O₃", "stack": "Al₂O₃ on As-terminated GaAs(001)", "model": "The clean cell has 242 atoms and is 11.3 × 11.3 Å in the plane. It repeats 19 Å of GaAs and 12 Å of amorphous Al₂O₃, with no vacuum. The cell is a periodic stack of 19 Å of GaAs(001), at its own r²SCAN lattice in the plane, and 12 Å of amorphous Al₂O₃, of about 3.1 g/cm³. The channel's two faces have 12 As–Al and 4 As–H bonds, and 4 As–As between their own atoms. The film has just enough oxygen to close every shell. The learned potentials NEP89 and PET-MAD melted the film and cooled it over about 110 ps, with restraints that kept the faces' chosen bonds, the layers and a small dipole, and kept it from crystallising. It was chosen from several such quenches for a clean gap and a weak field in the channel, in r²SCAN. r²SCAN made and undid 24 defects in it, to let it settle, and relaxed its atoms and its period. A real interface has many local structures, and this is only one model. Its faces' As was allowed to bond to the film's metal but not to O, which sets a large dipole. Eight As atoms there are threefold. In HSE06 the film's bands, and probably its defects' levels with them, lie 1.0 eV lower against the channel than on a cation-terminated (001) face, and the barrier for electrons is 0.4 eV in place of 1.4. Measured barriers are nearer the latter.", "method": "Plane-wave PAW DFT in our DFT code, with waves that fade out about a cutoff of 510 eV and end at 561, the one k-point (¼, ¼, ¼) and 0.01 eV of Gaussian smearing. A model of springs sketched routes for this step, with its possible partners and the sides from which they meet. PET-MAD and another learned potential followed those, and proposed 8 routes. The meta-GGA r²SCAN took a single point at each one's top, and relaxed the ends of each, with all atoms free in a fixed lattice. It ran a climbing-image nudged elastic band of five inner images on 1 of them. The screened hybrid HSE06 then relaxed that route's ends and band again. The values in the double range-separated hybrid HISS are single points on HSE06's structures. The values in r²SCAN+rVV10 and the GGA RPBE are single points on r²SCAN's structures. The periodic images of each stage's fitted dipole are removed by this study's own model of layered dielectrics. Every functional's start, top and end were solved with a search for lower electronic states. This is one step at one site of one model, and another mechanism can be lower. The energies have no vibrations, tunnelling or temperature.", "known_errors": "Against 10 measured activation energies of H₂'s reaction with dangling bonds and of the H's loss, with zero-point terms, HSE06 was 0.35 eV off on average (16% of their size). That missed our marks, but beat predicting no change between like cases. The others' mean misses were: HISS 0.36 eV (17%), r²SCAN 0.39 eV (18%). At the Si and Ge of a channel, its barriers counted from H₂ in the gas were on average 0.33 eV too low (21%), and its energies to free an H atom 0.48 eV too high (18%). Some of the measured barriers count from H₂ dissolved in the oxide, which could move that first error by 0.1 eV (6%) either way. Those are all in Si, SiGe, SiC or SiO₂, and no other material's, passivant's or step's energy was checked. In 162 cases drawn at random, a wider search from another seed found a top over 0.1 eV lower in r²SCAN for 11, by up to 1.05 eV (65% of its barrier). In 124 cases, VASP's r²SCAN barrier on the same structures differed by 0.01 eV on average (0.9%).", "notes": ["The path was begun for the named step, so a more direct one between these ends can be much lower.", "In HSE06 and r²SCAN the step between the relaxed ends differs from its name, as As101–As104 also forms and As101–F244 is parted at both ends.", "In HSE06 and r²SCAN the start reacted as it relaxed, so it was relaxed again with As101–F244 and H243–H245 held apart, at about a learned potential's distance. It is no minimum, and energies that count from it depend on that distance.", "In HSE06 and r²SCAN the program warned that the band's barrier is doubtful.", "In HSE06 and r²SCAN no point of the path is higher than its start, which stands for the top."], "conventions": "The reaction energy is the end's less the start's. Each is this route's own local minimum, with the reactants or the products side by side, and their lowest form can lie well under it. Atoms keep their numbers in the clean stack, but for added ones and the site's own H, which follow those, and z runs across the layers. Each near atom is given in one periodic image, so a bond may cross the cell's edge. An IAO charge is an atom's charge in our DFT code's intrinsic atomic orbitals.", "bonds_in_HSE06": {"broken": ["As101–H243", "F244–H245"], "formed": ["As101–As104", "H243–H245"]}, "barrier_eV": {"HSE06": 0.0, "HISS": 0.0, "r²SCAN": 0.0, "r²SCAN+rVV10": 0.0, "RPBE": 0.0}, "reverse_barrier_eV": {"HSE06": 1.35, "HISS": 1.41, "r²SCAN": 1.38, "r²SCAN+rVV10": 1.36, "RPBE": 1.5}, "reaction_energy_eV": {"HSE06": -1.35, "HISS": -1.41, "r²SCAN": -1.38, "r²SCAN+rVV10": -1.36, "RPBE": -1.5}, "eV over the neutral passivated site alone and HF in the gas": {"start": {"HSE06": -0.05, "HISS": -0.12, "r²SCAN": -0.3, "r²SCAN+rVV10": -0.46, "RPBE": 0.43}, "top": {"HSE06": -0.05, "HISS": -0.12, "r²SCAN": -0.3, "r²SCAN+rVV10": -0.46, "RPBE": 0.43}, "end": {"HSE06": -1.4, "HISS": -1.53, "r²SCAN": -1.68, "r²SCAN+rVV10": -1.83, "RPBE": -1.07}}, "agreement_of_the_functionals": {"spread_of_the_barrier": "0.00 eV, where HSE06's barrier is 0.00 eV", "all_give_the_reaction_energy_one_sign": true}, "paths": {"HSE06": {"distance_along_it_angstrom": [0.0, 0.44, 0.99, 1.43, 1.92, 2.45, 2.89], "uncorrected_energy_eV": [0.0, -0.48, -1.06, -1.2, -1.27, -1.32, -1.34], "lengths_angstrom": {"As101–As104": [3.1, 2.78, 2.51, 2.51, 2.51, 2.51, 2.51], "As101–H243": [1.65, 1.97, 2.44, 2.7, 2.89, 2.98, 2.99], "As101–F244": [3.16, 3.45, 3.7, 3.64, 3.57, 3.52, 3.49], "H243–H245": [1.19, 0.81, 0.75, 0.75, 0.75, 0.75, 0.75], "F244–H245": [1.04, 1.45, 1.75, 1.9, 1.98, 2.09, 2.23]}}, "r²SCAN": {"distance_along_it_angstrom": [0.0, 0.48, 0.97, 1.38, 1.89, 2.4, 2.86], "uncorrected_energy_eV": [0.0, -0.59, -1.08, -1.22, -1.3, -1.34, -1.37], "lengths_angstrom": {"As101–As104": [3.11, 2.76, 2.53, 2.52, 2.53, 2.52, 2.53], "As101–H243": [1.66, 2.04, 2.44, 2.68, 2.87, 2.82, 2.98], "As101–F244": [3.16, 3.49, 3.69, 3.64, 3.56, 3.54, 3.48], "H243–H245": [1.18, 0.79, 0.75, 0.75, 0.75, 0.75, 0.75], "F244–H245": [1.05, 1.49, 1.75, 1.89, 2.0, 2.18, 2.23]}}}, "hydrogen's_vibrations_in_r²SCAN": {"moving_atoms_with_all_others_held": ["H243", "H245"], "harmonic_modes_per_cm": {"start": [509, 705, 994, 1025, 1378, 1849], "top": [509, 705, 994, 1025, 1378, 1849], "end": [184, 322, 379, 452, 468, 4285]}, "zero_point_energy_to_add_eV": {"barrier": {"H": 0.0, "D": 0.0}, "reverse_barrier": {"H": 0.023, "D": 0.016}, "reaction_energy": {"H": -0.023, "D": -0.016}}}, "electrons_in_HSE06": {"gap of GaAs, eV": 1.25, "start": {"iao_charges": {"H243": -0.1, "F244": -0.41, "H245": 0.37, "As101": -0.08}}, "top": {"iao_charges": {"H243": -0.1, "F244": -0.41, "H245": 0.37, "As101": -0.08}}, "end": {"iao_charges": {"H243": -0.03, "F244": -0.6, "H245": 0.06, "As101": -0.1}}}, "ends_in_HSE06": {"start": [{"atom": "H243", "bonds_angstrom": {"As101": 1.654}}, {"atom": "F244", "bonds_angstrom": {"H245": 1.037, "Al134": 1.896}, "bond_angles_degrees": [119.5]}, {"atom": "H245", "bonds_angstrom": {"F244": 1.037}}, {"atom": "As101", "bonds_angstrom": {"H243": 1.654, "Ga93": 2.49, "Ga94": 2.508}, "bond_angles_degrees": [79.7, 89.6, 104.5]}], "end": [{"atom": "H243", "bonds_angstrom": {"H245": 0.75}}, {"atom": "F244", "bonds_angstrom": {"Al134": 1.725}}, {"atom": "H245", "bonds_angstrom": {"H243": 0.75}}, {"atom": "As101", "bonds_angstrom": {"Ga93": 2.506, "As104": 2.509, "Ga94": 2.543}, "bond_angles_degrees": [97.8, 100.2, 106.2]}]}, "near_atoms_in_HSE06_angstrom": {"start": {"H245": [0.0, 0.0, 0.0], "F244": [-0.89, -0.11, 0.51], "H243": [0.95, 0.34, -0.62], "As101": [1.92, -1.0, -0.61], "Al134": [-0.88, -0.2, 2.41], "O112": [0.18, 1.28, 2.42], "O188": [0.06, -1.79, 2.14], "Ga93": [0.34, -2.13, -2.17], "As98": [-1.73, 2.5, -0.64], "Ga90": [-2.6, 0.59, -2.05], "O183": [-2.65, -0.02, 2.32], "As100": [-1.63, -3.05, -0.89], "Al234": [1.93, 1.08, 2.82], "Al242": [-1.07, -3.08, 1.48], "Al144": [1.91, -1.91, 2.43], "As82": [-1.09, -0.72, -3.55], "As97": [-3.51, -1.34, -0.65], "O237": [2.89, -0.42, 2.58], "Ga94": [3.27, 0.52, -2.07], "Ga95": [0.14, 3.38, -2.02], "O126": [2.9, 2.3, 2.11], "As85": [1.69, 1.96, -3.38], "Al213": [3.4, 3.2, 0.56], "O186": [3.05, -3.2, 2.13], "As103": [1.74, 4.7, -0.52], "As102": [4.83, 1.64, -0.59], "As104": [4.18, -3.1, -0.88]}, "top, those over 0.1 Å from the start": {}, "end, those over 0.1 Å from the start": {"H245": [0.86, 1.26, 0.05], "F244": [-0.79, -0.17, 0.51], "H243": [1.55, 1.42, -0.21], "As101": [2.26, -1.46, -0.6], "Al134": [-0.87, -0.15, 2.23], "Ga93": [0.4, -2.21, -2.11], "As82": [-1.04, -0.76, -3.48], "Ga94": [3.25, 0.42, -2.01]}}, "run_times": ["r²SCAN relaxation in our DFT code (242 atoms): 146 s on 16 vCPUs (AMD EPYC).", "r²SCAN single point with a search for lower states in our DFT code, 3 runs (242 to 244 atoms): 100 to 126 s each on 32 vCPUs (AMD EPYC).", "sketches of the reaction's routes from a model of springs: 8 s on 2 vCPUs (AMD EPYC).", "searches for saddles and their ends with a learned potential, and not DFT (244 atoms): 42 s on one shared H100.", "r²SCAN single point in our DFT code, 8 runs (244 atoms): 72 to 252 s each on 16 vCPUs (AMD EPYC, Intel Xeon).", "r²SCAN relaxation of a reaction's end in our DFT code, 18 runs (244 atoms): 141 to 522 s each on 16 vCPUs (AMD EPYC, Intel Xeon, Intel Xeon 6975P-C).", "search of the reaction's routes with the learned potential PET-MAD (244 atoms): 928 s on 16 vCPUs (AMD EPYC).", "r²SCAN elastic band in our DFT code (244 atoms): 739 s on 32 vCPUs (Intel Xeon).", "r²SCAN relaxation of a reaction's end in our DFT code (242 atoms): 17 s on one H100.", "r²SCAN single point with a search for lower states in our DFT code (242 atoms): 15 s on one H100.", "HSE06 relaxation in our DFT code (242 atoms): 32 s on one H200.", "HSE06 single point with a search for lower states in our DFT code (242 atoms): 48 s on one H200.", "HSE06 relaxation of a reaction's end in our DFT code, 3 runs (244 atoms): 568 to 1,284 s each on 32 vCPUs (Intel Xeon).", "HSE06 elastic band in our DFT code (244 atoms): 62 s on one H100.", "HSE06 single point with a search for lower states in our DFT code, 2 runs (244 atoms): 917 to 936 s each on 32 vCPUs (AMD EPYC).", "HSE06 relaxation of a reaction's end in our DFT code (242 atoms): 24 s on one H100.", "HSE06 single point with a search for lower states in our DFT code (242 atoms): 46 s on one H100.", "HISS single point with a search for lower states in our DFT code, 2 runs (244 atoms): 1,226 to 1,261 s each on 32 vCPUs (AMD EPYC).", "HISS single point with a search for lower states in our DFT code (242 atoms): 74 s on one H200.", "HISS single point with a search for lower states in our DFT code (242 atoms): 63 s on one H100.", "RPBE single point with a search for lower states in our DFT code, 3 runs (242 to 244 atoms): 83 to 402 s each on 32 vCPUs (AMD EPYC, Intel Xeon).", "RPBE single point with a search for lower states in our DFT code (242 atoms): 13 s on one H100.", "r²SCAN+rVV10 single point with a search for lower states in our DFT code, 3 runs (242 to 244 atoms): 112 to 139 s each on 32 vCPUs (AMD EPYC, Intel Xeon).", "r²SCAN+rVV10 single point with a search for lower states in our DFT code (242 atoms): 14 s on one H100.", "r²SCAN displacements of hydrogen in our DFT code, 2 runs (244 atoms): 458 to 578 s each on 16 vCPUs (AMD EPYC)."]}